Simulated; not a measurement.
{"formula": "Zr5S8", "space_group": "C2/m", "property": "band gap", "method": {"name": "HSE06, without phonons or spin–orbit coupling", "program": "dft", "known_error": "In our tests HSE06 closed several narrow gaps, of up to 0.3 eV, and an optical one of 0.75 eV. A zero can also be false where the real crystal has a lower symmetry."}, "notes": ["The calculation keeps the crystal's symmetry, so it could miss a gap that needs orbitals or charges to order, or atoms to pair."], "structure": {"cell": {"a": 12.282, "b": 7.298, "c": 8.734, "beta": 133.92}, "sites": [["Zr", "2a", 0, 0, 0], ["Zr", "4h", 0, 0.2601, 0.5], ["Zr", "4i", 0.2583, 0, 0.007], ["S", "4i", 0.0353, 0, 0.3301], ["S", "4i", 0.4581, 0, 0.6645], ["S", "8j", 0.2086, 0.2469, 0.1703]], "relaxed_in": "r²SCAN", "starting_structure": "a guess, made by putting other elements into another crystal's structure, and relaxing or resizing it with learned potentials"}, "values": {"band_gap_eV": 0.0}, "ground_state": {"method": "r²SCAN", "program": "dft", "energy_above_hull_meV_per_atom": 35, "band_gap_eV": 0.0, "magnetic_order": "none"}, "notes_on_the_results": {"notes": ["The remaining notes are on the crystal's structure and ground state.", "The crystal lies 35 meV per atom above another structure of this formula, one built by analogy with a form of ScZr₄S₈, in space group R-3m."]}, "run_times": {"this_property": ["HSE06 single point with band energies (13 atoms, 63 k-points, bands at 11 k-points): 5.8 min on 16 vCPUs (AMD EPYC)."]}}